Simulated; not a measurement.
{"material": "Sr(111) on VC(001) (rock salt structure)", "family": "metal films on conducting carbides and nitrides", "design": {"metal": "Sr(111)", "substrate": "VC(001)"}, "interface": "Sr(111) on VC(001) (rock salt structure)", "metal_structure": "fcc", "model": "A clean film on a clean face, at 0 K. It is strained to a common cell with at least six of its atoms to a layer, and never to a smaller one or a multiple of that, even where the two lattices match, so it usually meets the face at many different sites. The work of adhesion is the work to part them, or twice the metal's surface energy if that is less. The contact angle follows from it by the Young–Dupré equation.", "method": "r²SCAN+rVV10 with PAW at 450 eV, in the DFT code. The learned potential PET-MAD searched for the face's reconstruction and the film's placing, and DFT relaxed the lowest that it found, with the ceramic's lower half held and the film's outer layers rigid. There is no dipole correction. Each material's crystal and surface energy, and an insulator's band edges, were calculated once beforehand, and aren't among this design's timed runs.", "check_against_measurements": {"summary": "The work of adhesion was compared with published wetting, mostly read at second hand (Samsonov 1980, Xiao 1996, Nicholas 1998, Frage 2002, and others). Nearly all is of liquid drops, whose works were divided by 0.78, the median ratio of the liquids' measured tensions to the calculated surface energies. Only six pairs on these crystals were scored, too few for a verdict. Changes between Ag, Cu, Co and Ni on TiN were 0.89 J/m² off, against 1.68 for predicting none. The one change of substrate was 2.7 J/m² off, against a single doubtful angle for Co on ZrN, so the least change is supported only for a change of metal. On TiN and TiC, Ag, Cu, Co and Sn came out 0.5 to 1.2 J/m² too high. Pairs that reacted in the laboratory or were disputed were left out, though some are allowed here, such as Co on TiC. The angle was not scored, and the height is unchecked. Those six are all on the rock salt structure. Two that were found later, Cu on Mo₂C and Ag on Ti₂SnC, were missed by 0.1 and 0.2 J/m². The second was calculated to wet fully, so its value is just twice silver's surface energy. The other structures are unchecked, as are films of Sb, Bi and compounds.", "properties": {"work of adhesion": {"bar": "missed, with an error in a change of 1.30 J/m² where at most 0.45 was allowed, on 4 independent changes where 8 were needed", "least_change_taken_as_resolved": "1.5 J/m²"}}}, "work_of_adhesion_J_per_m2": 0.86, "work_to_part_J_per_m2": 1.64, "work_to_part_before_sides_relax_J_per_m2": 1.75, "work_to_part_by_PET_MAD_J_per_m2": 1.41, "given_back_as_sides_relax_J_per_m2": {"film": 0.02, "ceramic": 0.09}, "contact_angle_degrees": 0, "metal_surface_energy_J_per_m2": 0.43, "ceramic_surface_energy_mean_of_both_faces_J_per_m2": 1.71, "first_layer_above_highest_ceramic_atom_angstrom": 2.47, "first_layer_to_nearest_ceramic_atom": {"Sr–C": {"least_angstrom": 2.66, "mean_angstrom": 2.8, "film_atoms": 8, "film_atoms_near_the_least": 7, "near_means_within_angstrom": 0.35}, "Sr–V": {"least_angstrom": 2.88, "mean_angstrom": 3.09, "film_atoms": 8, "film_atoms_near_the_least": 7, "near_means_within_angstrom": 0.35}}, "in_the_top_angstrom_of_a_cell_of_the_bare_face": "1 C and 1 V", "area_angstrom2": 128.4, "film_principal_strains": [0.0234, -0.0153], "angle_as_laid_between_film_shortest_in_plane_bond_and_face_shortest_repeat_degrees": 0.0, "k_mesh": [3, 2, 1], "structure_relaxed_by_PET_MAD": {"cell_angstrom": [[8.779, 0.0, 0.0], [0.0, 14.631, 0.0], [0.0, 0.0, 30.578]], "elements": ["C", "C", "C", "C", "C", "C", "C", "C", "C", "C", "C", "C", "C", "C", "C", "V", "V", "V", "V", "V", "V", "V", "V", "V", "V", "V", "V", "V", "V", "V", "C", "C", "C", "C", "C", "C", "C", "C", "C", "C", "C", "C", "C", "C", "C", "V", "V", "V", "V", "V", "V", "V", "V", "V", "V", "V", "V", "V", "V", "V", "C", "C", "C", "C", "C", "C", "C", "C", "C", "C", "C", "C", "C", "C", "C", "V", "V", "V", "V", "V", "V", "V", "V", "V", "V", "V", "V", "V", "V", "V", "C", "C", "C", "C", "C", "C", "C", "C", "C", "C", "C", "C", "C", "C", "C", "V", "V", "V", "V", "V", "V", "V", "V", "V", "V", "V", "V", "V", "V", "V", "Sr", "Sr", "Sr", "Sr", "Sr", "Sr", "Sr", "Sr", "Sr", "Sr", "Sr", "Sr", "Sr", "Sr", "Sr", "Sr", "Sr", "Sr", "Sr", "Sr", "Sr", "Sr", "Sr", "Sr", "Sr", "Sr", "Sr", "Sr", "Sr", "Sr", "Sr", "Sr"], "positions_angstrom": [[1.462, 1.463, 5.5], [1.462, 4.389, 5.5], [1.462, 7.315, 5.5], [1.462, 10.241, 5.5], [1.462, 13.168, 5.5], [4.389, 1.463, 5.5], [4.389, 4.389, 5.5], [4.389, 7.315, 5.5], [4.389, 10.241, 5.5], [4.389, 13.168, 5.5], [7.315, 1.463, 5.5], [7.315, 4.389, 5.5], [7.315, 7.315, 5.5], [7.315, 10.241, 5.5], [7.315, 13.168, 5.5], [8.778, 14.631, 5.676], [8.778, 2.926, 5.676], [8.778, 5.852, 5.676], [8.778, 8.778, 5.676], [8.778, 11.704, 5.676], [2.926, 14.631, 5.676], [2.926, 2.926, 5.676], [2.926, 5.852, 5.676], [2.926, 8.778, 5.676], [2.926, 11.704, 5.676], [5.852, 14.631, 5.676], [5.852, 2.926, 5.676], [5.852, 5.852, 5.676], [5.852, 8.778, 5.676], [5.852, 11.704, 5.676], [0.0, 0.0, 7.616], [0.0, 2.926, 7.616], [0.0, 5.852, 7.616], [0.0, 8.779, 7.616], [0.0, 11.705, 7.616], [2.926, 0.0, 7.616], [2.926, 2.926, 7.616], [2.926, 5.852, 7.616], [2.926, 8.779, 7.616], [2.926, 11.705, 7.616], [5.852, 0.0, 7.616], [5.852, 2.926, 7.616], [5.852, 5.852, 7.616], [5.852, 8.779, 7.616], [5.852, 11.705, 7.616], [1.463, 1.463, 7.616], [1.463, 4.389, 7.616], [1.463, 7.316, 7.616], [1.463, 10.242, 7.616], [1.463, 13.168, 7.616], [4.389, 1.463, 7.616], [4.389, 4.389, 7.616], [4.389, 7.316, 7.616], [4.389, 10.242, 7.616], [4.389, 13.168, 7.616], [7.316, 1.463, 7.616], [7.316, 4.389, 7.616], [7.316, 7.316, 7.616], [7.316, 10.242, 7.616], [7.316, 13.168, 7.616], [1.449, 1.462, 9.66], [1.472, 4.386, 9.685], [1.461, 7.313, 9.701], [1.461, 10.242, 9.7], [1.473, 13.168, 9.682], [4.397, 1.462, 9.671], [4.385, 4.382, 9.668], [4.391, 7.317, 9.708], [4.392, 10.238, 9.708], [4.385, 13.171, 9.666], [7.321, 1.461, 9.642], [7.311, 4.389, 9.696], [7.318, 7.308, 9.698], [7.318, 10.248, 9.696], [7.311, 13.166, 9.693], [-0.002, -0.023, 9.606], [-0.003, 2.95, 9.607], [0.002, 5.84, 9.645], [-0.005, 8.779, 9.641], [0.002, 11.721, 9.642], [2.923, 0.018, 9.616], [2.922, 2.909, 9.618], [2.928, 5.861, 9.63], [2.925, 8.781, 9.658], [2.929, 11.696, 9.629], [5.853, -0.004, 9.606], [5.854, 2.93, 9.608], [5.847, 5.851, 9.641], [5.857, 8.781, 9.654], [5.847, 11.708, 9.639], [8.774, 14.637, 11.911], [8.773, 2.924, 11.915], [8.778, 5.831, 11.873], [8.772, 8.783, 11.955], [8.778, 11.733, 11.875], [2.924, 14.661, 11.893], [2.925, 2.901, 11.89], [2.929, 5.838, 11.951], [2.922, 8.782, 11.874], [2.929, 11.727, 11.947], [5.851, 14.651, 11.901], [5.851, 2.911, 11.902], [5.849, 5.836, 11.913], [5.856, 8.783, 11.897], [5.849, 11.729, 11.915], [1.406, 1.461, 11.565], [1.5, 4.354, 11.603], [1.452, 7.3, 11.622], [1.447, 10.258, 11.621], [1.503, 13.2, 11.6], [4.422, 1.462, 11.591], [4.369, 4.349, 11.57], [4.396, 7.304, 11.637], [4.4, 10.255, 11.64], [4.367, 13.204, 11.567], [7.337, 1.46, 11.528], [7.293, 4.354, 11.629], [7.323, 7.286, 11.616], [7.326, 10.274, 11.612], [7.292, 13.203, 11.627], [2.648, 1.499, 14.33], [0.297, 12.389, 14.418], [2.584, 8.816, 14.456], [0.304, 5.246, 14.419], [6.916, 1.505, 14.367], [4.8, 12.405, 14.413], [6.868, 8.816, 14.398], [4.794, 5.23, 14.404], [4.769, 2.678, 18.041], [2.561, 13.648, 18.054], [4.737, 9.994, 18.074], [2.572, 6.328, 18.071], [0.375, 2.681, 18.04], [6.936, 13.647, 18.05], [0.356, 9.987, 18.073], [6.942, 6.351, 18.073], [6.933, 3.748, 21.576], [4.738, 0.09, 21.576], [6.933, 11.064, 21.576], [4.738, 7.406, 21.576], [2.543, 3.748, 21.576], [0.349, 0.09, 21.576], [2.543, 11.064, 21.576], [0.349, 7.406, 21.576], [2.543, 1.31, 25.078], [0.349, 12.283, 25.078], [2.543, 8.625, 25.078], [0.349, 4.967, 25.078], [6.933, 1.31, 25.078], [4.738, 12.283, 25.078], [6.933, 8.625, 25.078], [4.738, 4.967, 25.078]]}, "structure_relaxed_by_DFT": {"cell_angstrom": [[8.779, 0.0, 0.0], [0.0, 14.631, 0.0], [0.0, 0.0, 30.578]], "elements": ["C", "C", "C", "C", "C", "C", "C", "C", "C", "C", "C", "C", "C", "C", "C", "V", "V", "V", "V", "V", "V", "V", "V", "V", "V", "V", "V", "V", "V", "V", "C", "C", "C", "C", "C", "C", "C", "C", "C", "C", "C", "C", "C", "C", "C", "V", "V", "V", "V", "V", "V", "V", "V", "V", "V", "V", "V", "V", "V", "V", "C", "C", "C", "C", "C", "C", "C", "C", "C", "C", "C", "C", "C", "C", "C", "V", "V", "V", "V", "V", "V", "V", "V", "V", "V", "V", "V", "V", "V", "V", "C", "C", "C", "C", "C", "C", "C", "C", "C", "C", "C", "C", "C", "C", "C", "V", "V", "V", "V", "V", "V", "V", "V", "V", "V", "V", "V", "V", "V", "V", "Sr", "Sr", "Sr", "Sr", "Sr", "Sr", "Sr", "Sr", "Sr", "Sr", "Sr", "Sr", "Sr", "Sr", "Sr", "Sr", "Sr", "Sr", "Sr", "Sr", "Sr", "Sr", "Sr", "Sr", "Sr", "Sr", "Sr", "Sr", "Sr", "Sr", "Sr", "Sr"], "positions_angstrom": [[1.462, 1.463, 5.5], [1.462, 4.389, 5.5], [1.462, 7.315, 5.5], [1.462, 10.241, 5.5], [1.462, 13.168, 5.5], [4.389, 1.463, 5.5], [4.389, 4.389, 5.5], [4.389, 7.315, 5.5], [4.389, 10.241, 5.5], [4.389, 13.168, 5.5], [7.315, 1.463, 5.5], [7.315, 4.389, 5.5], [7.315, 7.315, 5.5], [7.315, 10.241, 5.5], [7.315, 13.168, 5.5], [8.778, 14.631, 5.676], [8.778, 2.926, 5.676], [8.778, 5.852, 5.676], [8.778, 8.778, 5.676], [8.778, 11.704, 5.676], [2.926, 14.631, 5.676], [2.926, 2.926, 5.676], [2.926, 5.852, 5.676], [2.926, 8.778, 5.676], [2.926, 11.704, 5.676], [5.852, 14.631, 5.676], [5.852, 2.926, 5.676], [5.852, 5.852, 5.676], [5.852, 8.778, 5.676], [5.852, 11.704, 5.676], [0.0, 0.0, 7.616], [0.0, 2.926, 7.616], [0.0, 5.852, 7.616], [0.0, 8.779, 7.616], [0.0, 11.705, 7.616], [2.926, 0.0, 7.616], [2.926, 2.926, 7.616], [2.926, 5.852, 7.616], [2.926, 8.779, 7.616], [2.926, 11.705, 7.616], [5.852, 0.0, 7.616], [5.852, 2.926, 7.616], [5.852, 5.852, 7.616], [5.852, 8.779, 7.616], [5.852, 11.705, 7.616], [1.463, 1.463, 7.616], [1.463, 4.389, 7.616], [1.463, 7.316, 7.616], [1.463, 10.242, 7.616], [1.463, 13.168, 7.616], [4.389, 1.463, 7.616], [4.389, 4.389, 7.616], [4.389, 7.316, 7.616], [4.389, 10.242, 7.616], [4.389, 13.168, 7.616], [7.316, 1.463, 7.616], [7.316, 4.389, 7.616], [7.316, 7.316, 7.616], [7.316, 10.242, 7.616], [7.316, 13.168, 7.616], [1.452, 1.463, 9.688], [1.471, 4.384, 9.711], [1.46, 7.312, 9.732], [1.459, 10.246, 9.73], [1.472, 13.173, 9.707], [4.394, 1.463, 9.701], [4.385, 4.38, 9.698], [4.389, 7.316, 9.728], [4.389, 10.243, 9.727], [4.384, 13.177, 9.693], [7.322, 1.462, 9.673], [7.311, 4.384, 9.717], [7.316, 7.309, 9.722], [7.317, 10.25, 9.72], [7.31, 13.173, 9.714], [-0.001, -0.018, 9.601], [-0.001, 2.943, 9.601], [0.002, 5.841, 9.638], [-0.005, 8.778, 9.628], [0.002, 11.719, 9.636], [2.925, 0.016, 9.611], [2.925, 2.911, 9.614], [2.929, 5.857, 9.62], [2.921, 8.781, 9.645], [2.929, 11.698, 9.617], [5.855, 0.003, 9.605], [5.854, 2.923, 9.608], [5.845, 5.848, 9.63], [5.859, 8.779, 9.637], [5.845, 11.71, 9.628], [8.776, 14.635, 11.874], [8.775, 2.919, 11.878], [8.778, 5.835, 11.82], [8.772, 8.781, 11.931], [8.779, 11.725, 11.821], [2.924, 14.652, 11.846], [2.923, 2.905, 11.84], [2.932, 5.834, 11.922], [2.925, 8.781, 11.817], [2.932, 11.724, 11.917], [5.856, 14.644, 11.864], [5.857, 2.912, 11.859], [5.846, 5.836, 11.852], [5.855, 8.78, 11.846], [5.846, 11.723, 11.853], [1.432, 1.461, 11.574], [1.485, 4.36, 11.611], [1.453, 7.301, 11.645], [1.45, 10.262, 11.641], [1.487, 13.197, 11.605], [4.406, 1.462, 11.608], [4.378, 4.351, 11.585], [4.392, 7.315, 11.643], [4.395, 10.248, 11.645], [4.376, 13.204, 11.575], [7.334, 1.461, 11.541], [7.301, 4.365, 11.63], [7.316, 7.285, 11.631], [7.319, 10.276, 11.624], [7.3, 13.193, 11.628], [2.588, 1.515, 14.376], [0.299, 12.446, 14.421], [2.565, 8.842, 14.451], [0.31, 5.236, 14.432], [6.798, 1.521, 14.365], [4.776, 12.358, 14.392], [6.943, 8.828, 14.403], [4.763, 5.309, 14.401], [4.728, 2.65, 17.961], [2.552, 13.606, 17.969], [4.746, 9.946, 17.987], [2.536, 6.293, 18.004], [0.332, 2.622, 17.961], [6.915, 13.616, 17.96], [0.342, 9.955, 18.005], [6.925, 6.299, 17.993], [6.934, 3.749, 21.49], [4.74, 0.091, 21.49], [6.934, 11.065, 21.49], [4.74, 7.407, 21.49], [2.545, 3.749, 21.49], [0.35, 0.091, 21.49], [2.545, 11.065, 21.49], [0.35, 7.407, 21.49], [2.545, 1.311, 24.992], [0.35, 12.284, 24.992], [2.545, 8.626, 24.992], [0.35, 4.968, 24.992], [6.934, 1.311, 24.992], [4.74, 12.284, 24.992], [6.934, 8.626, 24.992], [4.74, 4.968, 24.992]]}, "work_of_adhesion_is_capped": "The calculated work to part is larger than the metal's own work of cohesion, so the work of adhesion is the latter. The work to part is the interface's, and a margin of under about 0.1 J/m² doesn't settle which would break first.", "run_times": ["search of a film's placings with PET-MAD (152 atoms): 119 s on 16 vCPUs (AMD EPYC).", "r²SCAN+rVV10 relaxation of a slab, 5 runs (32 to 152 atoms): 21 to 928 s each on 16 vCPUs (AMD EPYC, Intel Xeon)."]}